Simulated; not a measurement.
{"formula": "K2AgAs", "space_group": "Cmcm", "property": "Seebeck coefficient against doping and temperature", "of": {"carriers": "electrons"}, "method": {"name": "Boltzmann equation at a constant relaxation time, on HSE06's bands with spin–orbit coupling, as our own script fitted them to its levels and r²SCAN's", "program": "The DFT code and BoltzTraP2 26.3.1", "known_error": "In our only tests with gaps over 1 eV in r²SCAN, on three oxides and TiCoSb, whose gaps reach 2.2 eV, it fell short of all 14 measured coefficients, typically by a third."}, "notes": ["BoltzTraP2 interpolated the bands from 262 k-points that symmetry leaves distinct, and misses further points near the edges by about 1 meV.", "Each mass is that of one parabolic band with as many electrons and the same conductivity or Seebeck coefficient.", "The values without an axis are for grains of all orientations side by side.", "While one sign of carrier conducts, the coefficient depends on how the relaxation time changes with energy, and not on its length. The second set of values has scattering in proportion to the density of states, which in doped crystals missed measurements by more, nearly always falling short, and sometimes had the wrong sign.", "Doping only moves the Fermi level in the static crystal's bands, which is crude at 10²¹ per cm³. Phonon drag and polarons are left out, and whether the crystal can be so doped or so heated isn't calculated.", "The remaining notes are on the crystal's structure and ground state.", "The gap in r²SCAN+rVV10 is typically 20 to 30% too narrow, by our tests."], "caution": "Some of these results are doubtful; see the notes after them.", "values": {"net_doping_per_cm3": [1e+18, 1e+19, 1e+20, 1e+21], "seebeck_coefficient_microvolt_per_K": {"300 K": [-410, -218, -79, -32], "600 K": [-510, -315, -147, -61], "900 K": [-578, -382, -202, -90]}, "seebeck_coefficient_with_scattering_by_density_of_states_microvolt_per_K": {"300 K": [-368, -177, -37, 26], "600 K": [-448, -253, -84, 16], "900 K": [-501, -304, -123, 2]}, "seebeck_coefficient_by_axis_microvolt_per_K": {"a": {"300 K": [-406, -214, -74, -17], "600 K": [-501, -306, -137, -54], "900 K": [-566, -370, -190, -99]}, "b": {"300 K": [-427, -233, -98, -6], "600 K": [-535, -339, -165, -31], "900 K": [-595, -398, -210, -71]}, "c": {"300 K": [-409, -217, -76, -41], "600 K": [-507, -312, -145, -69], "900 K": [-578, -382, -203, -92]}}, "conductivity_over_relaxation_time_1e18_per_ohm_m_s": {"300 K": [0.072, 0.71, 6.7, 49], "600 K": [0.068, 0.68, 6.5, 47], "900 K": [0.064, 0.64, 6.1, 45]}, "conductivity_over_relaxation_time_by_axis_1e18_per_ohm_m_s": {"a": {"300 K": [0.043, 0.42, 3.7, 20], "600 K": [0.039, 0.38, 3.5, 20], "900 K": [0.034, 0.34, 3.2, 20]}, "b": {"300 K": [0.026, 0.26, 3.0, 24], "600 K": [0.029, 0.29, 3.2, 22], "900 K": [0.03, 0.3, 3.1, 21]}, "c": {"300 K": [0.15, 1.5, 13, 100], "600 K": [0.14, 1.4, 13, 100], "900 K": [0.13, 1.3, 12, 93]}}, "fermi_level_above_the_conduction_band_bottom_eV": {"300 K": [-0.06, 0.01, 0.14, 0.45], "600 K": [-0.18, -0.05, 0.11, 0.43], "900 K": [-0.32, -0.14, 0.07, 0.41]}, "conductivity_mass_in_electron_masses": {"300 K": [0.39, 0.4, 0.42, 0.57], "600 K": [0.41, 0.41, 0.43, 0.59], "900 K": [0.44, 0.44, 0.46, 0.63]}, "seebeck_mass_in_electron_masses": {"300 K": [0.52, 0.52, 0.59, 1.1], "600 K": [0.57, 0.57, 0.64, 1.0], "900 K": [0.64, 0.65, 0.7, 1.1]}, "highest_power_factor_over_relaxation_time_1e10_W_per_m_K2_s": {"300 K": 5.1, "600 K": 18, "900 K": 36}, "doping_at_that_power_factor_per_cm3": {"300 K": 1e+21, "600 K": 1e+21, "900 K": 1e+21}, "seebeck_coefficient_at_that_power_factor_microvolt_per_K": {"300 K": -32, "600 K": -61, "900 K": -90}, "with_a_coefficient_of_at_least_100_microvolt_per_K": {"highest_power_factor_over_relaxation_time_1e10_W_per_m_K2_s": {"300 K": 4.0, "600 K": 16, "900 K": 35}, "doping_at_that_power_factor_per_cm3": {"300 K": 6e+19, "600 K": 3e+20, "900 K": 7e+20}, "seebeck_coefficient_at_that_power_factor_microvolt_per_K": {"300 K": -100, "600 K": -100, "900 K": -101}}, "gap_of_these_bands_eV": 1.81}, "structure": {"cell": {"a": 9.894, "b": 7.873, "c": 5.949}, "sites": [["K", "8g", 0.1713, 0.3577, 0.25], ["Ag", "4a", 0, 0, 0], ["As", "4c", 0, 0.7391, 0.25]], "relaxed_in": "r²SCAN+rVV10", "starting_structure": "a measured one from the Crystallography Open Database"}, "ground_state": {"method": "r²SCAN+rVV10", "program": "dft", "energy_above_hull_meV_per_atom": 0, "magnetic_order": "none"}, "notes_on_the_results": {"notes": ["The bands are r²SCAN's, corrected by a fit to HSE06's own levels at 38 k-points. Near the edges the fit misses a point that is left out of it by about 3 meV, on average.", "The bands have a gap of 1.81 eV, against a gap of 1.48 eV in r²SCAN with spin–orbit coupling.", "Within 0.3 eV of their bottom, the conduction bands have minima at Γ (one valley) and at Γ (one valley, 0.13 eV higher).", "The highest power factor is sought among the dopings of 10¹⁷ to 10²¹ per cm³ that give the coefficient the carriers' own sign, and leave the Fermi level within 0.5 eV of the gap. At 300, 600 and 900 K it is still rising at one of those limits. At 300, 600 and 900 K its coefficient is under 100 μV/K in size, so the carriers' own conduction of heat would leave a poor thermoelectric.", "The remaining notes are on the crystal's structure and ground state.", "The crystal's relaxation began in space group C222_1 with 8 atoms in the primitive cell, and ended within 0.03 Å of the higher symmetry of space group Cmcm."]}, "run_times": {"this_property": ["r²SCAN single point, 2 runs (8 atoms): 7 s (36 k-points) and 10 s (180 k-points) on 4 vCPUs.", "r²SCAN single point with band energies, 2 runs (8 atoms, 36 k-points): 6 s (bands at 8 k-points) and 24 s (bands at 70 k-points) on 4 vCPUs (AMD EPYC).", "r²SCAN+SOC single point with band energies, 5 runs (8 atoms, 36 k-points): from 8 s (bands at 14 k-points) to 21 s (bands at 81 k-points) on 16 vCPUs (AMD EPYC), summing to 79 s.", "r²SCAN+SOC single point with band energies, 3 runs (8 atoms, 36 k-points): from 16 s (bands at 4 k-points) to 20 s (bands at 9 k-points) on 4 vCPUs (AMD EPYC), summing to 55 s.", "Gaussian-process model of a hybrid's correction to the bands, 3 runs: 1 s each on 4 vCPUs (AMD EPYC), summing to 3 s.", "HSE06+SOC single point with band energies, 2 runs (8 atoms, 3×3×3 k-mesh, light settings): 87 s (bands at 18 k-points) and 95 s (bands at 12 k-points) on 16 vCPUs (AMD EPYC).", "BoltzTraP2, band interpolation and Boltzmann transport (8 atoms, 8 bands, 262 irreducible k-points): 10 s on 4 vCPUs (AMD EPYC).", "BoltzTraP2, band interpolation and search for valleys (8 atoms, 8 bands, 262 irreducible k-points): 7 s on 4 vCPUs (AMD EPYC).", "Together these used 78 vCPU-minutes."]}}